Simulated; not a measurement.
{"formula": "Cu3SbS4", "space_group": "Pmn2_1", "property": "point defect", "of": {"defect": "S vacancy", "site": ["S", "2a", 0, 0.1802, 0.6356]}, "method": {"name": "r²SCAN supercell at one k-point, searched from several starting structures in PBEsol, corrected for its size, and set against HSE06's band edges", "program": "VASP 6.6.1, with our DFT code for the band edges and the permittivity, and pydefect 0.10.1 for the correction", "known_error": "Seven anion vacancies' levels were 0.6 eV from measured ones on average; formation energies were 0.5 eV off for Schottky and Frenkel pairs, nearly all in halides, and a like calculation of neutral oxygen vacancies was 0.8 eV off; those tests had no host whose gap r²SCAN closes."}, "notes": ["The values leave out spin–orbit coupling.", "The remaining notes are on the crystal's structure and ground state.", "A real form can lie above another if it is made at high pressure or temperature. DFT can also misrank two forms, as r²SCAN puts rutile above anatase, and hcp Co above bcc.", "r²SCAN puts Cu's and Ag's filled d levels too high, so such a compound's gap is typically 0.6 to 1.1 eV too narrow, and can close."], "caution": "Some of these results are doubtful; see the notes after them.", "structure": {"cell": {"a": 7.551, "b": 6.544, "c": 6.266}, "sites": [["Cu", "2a", 0, 0.1664, 0], ["Cu", "4b", 0.2514, 0.3316, 0.499], ["Sb", "2a", 0, 0.8333, 0.5026], ["S", "2a", 0, 0.1802, 0.6356], ["S", "2a", 0, 0.8324, 0.1145], ["S", "4b", 0.2388, 0.3428, 0.1352]], "relaxed_in": "r²SCAN", "starting_structure": "a calculated one from the Materials Project"}, "values": {"host_band_gap_eV": 0.47, "stable_charges": [0], "further_charges_may_be_stable": true, "transition_levels": [], "formation_energy_with_fermi_level_at_valence_band_top_eV": {"0": 0.73}, "formation_energy_with_fermi_level_in_mid_gap_eV": 0.73, "growth_for_these_energies": {"favours_the_defect": "most", "chemical_potentials_from_elements_at_0_K_eV": {"S": 0.0}, "in_equilibrium_with": ["the phases into which the crystal would decompose, in its place", "elemental S"]}}, "ground_state": {"method": "r²SCAN", "program": "our DFT code", "energy_above_hull_meV_per_atom": 21, "magnetic_order": "none"}, "notes_on_the_results": {"notes": ["Charges from +2 to 0 were calculated, in a supercell of 64 atoms whose images lie 11.8 Å apart. There, at one mean-value k-point, away from Γ, VASP relaxed eight defect structures with PBEsol, and then, with r²SCAN, the best at each charge that the defect held. A relaxation stops, often at its first step in the second functional, once it is predicted to gain under 4 meV more in the first or 8 meV in the second, and that gain is counted. One that runs out of steps may have up to 50 meV left. The size correction (after Kumagai and Oba) uses a static permittivity of 19 to 26 by axis, from our DFT code's perturbation theory with r²SCAN. That functional gives this crystal next to no gap, so the permittivity is a rough one, from a coarse k-mesh that avoids the points of high symmetry. Of three sites it is on the one that is lowest at a charge of +2, by 0.10 and 0.11 eV in PBEsol. Its other charges were started only there, and on another site its levels may differ.", "Aligned by the mean electrostatic potential, HSE06's valence-band top lies 0.61 eV below r²SCAN's, and its conduction-band bottom 0.13 eV below r²SCAN's, whose gap is 0.00 eV with the supercell's settings. Since its bands meet or nearly do, r²SCAN's edges needn't be the same states as HSE06's, so whatever rests on them is rough. Unless it is said below, a deep level stays put while those edges move, so its depth changes by that edge's shift.", "The defect is neutral at every Fermi level, with no level in the gap.", "At a charge of 0, its 3 nearest Cu (at first 2.30 Å away) move about 0.6 Å outwards, and its nearest Sb (at first 2.42 Å away) moves about 0.4 Å inwards.", "These energies put the crystal 21 meV per atom above its competing phases of other formulas, which is within the functional's error, so it is taken as level with them, which narrows the chemical potentials' range or fixes them.", "No run was made at a negative charge, since the search stops where PBEsol shows no level of the defect's own for more electrons, so such a state isn't ruled out.", "The remaining notes are on the crystal's structure and ground state.", "Another structure of this formula, a measured one (COD 9011133) in space group I-42m, lies 7 meV per atom below the crystal."]}, "run_times": {"this_property": ["Our DFT code, r²SCAN single point (16 atoms, 36 k-points): 13 s on 4 vCPUs (AMD EPYC).", "Our DFT code, HSE06 single point with band energies, 2 runs (16 atoms, 54 k-points, bands at 4 k-points): 3.1 to 3.6 min each on 16 vCPUs (AMD EPYC).", "Our DFT code, HSE06 single point (16 atoms, 54 k-points): 1.7 min on 16 vCPUs (AMD EPYC).", "Our DFT code, r²SCAN single point with band energies (16 atoms, 64 k-points, bands at 4 k-points): 17 s on 4 vCPUs (AMD EPYC).", "Our DFT code, r²SCAN DFPT permittivity and Born charges with their ground state (16 atoms, 36 k-points): 4.6 min on 16 vCPUs (AMD EPYC).", "Our DFT code, r²SCAN DFPT Γ-point phonons with their ground state (16 atoms, 36 k-points): 47 min on 16 vCPUs (AMD EPYC).", "pydefect, finite-size charge corrections, 6 runs: 2 to 3 s each on 4 vCPUs, summing to 13 s.", "Its runs, timed or not, include those on the perfect crystal, and any on an element, but not those behind its hull of competing phases."]}}